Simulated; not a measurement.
{"formula": "PbTiO3", "space_group": "P4mm", "property": "point defect", "of": {"defect": "Tl on Pb's site"}, "method": {"name": "HSE06 supercell at one k-point, with the atoms relaxed from where r²SCAN left them after a search in PBEsol, and corrected for its size, with r²SCAN's changes of energy in a larger supercell of 125 atoms", "program": "VASP 6.6.1, with our DFT code for the band gap and the permittivities, and pydefect 0.10.1 for the correction", "known_error": "Only two deep acceptors' levels were checked, which were 0.06 and 0.13 eV deeper than measured; those tests had no larger supercell and no relaxation in the hybrid."}, "notes": ["Charges from +1 to −1 were calculated, in a supercell of 60 atoms whose images lie 9.7 Å apart. There, at one mean-value k-point, away from Γ, VASP relaxed eight defect structures with PBEsol, and then, with r²SCAN, the best at each charge that the defect held. A relaxation stops, often at its first step in the second functional, once it is predicted to gain under 4 meV more in the first or 8 meV in the second, and that gain is counted. One that runs out of steps may have up to 50 meV left. The size correction (after Kumagai and Oba) uses a static permittivity of 17 to 52 by axis.", "Spin–orbit coupling is left out, and could move a level in the 6p shell of Tl by half an eV or more, though hardly one in its 6s shell.", "Only the nearest neighbours are listed, so longer bonds may be left out.", "In such a compound of Pb and Ti, HSE06's gap may be too wide as well as too narrow, and the levels' depths err with it.", "The remaining notes are on the crystal's structure and ground state.", "The gap in r²SCAN is typically 20 to 30% too narrow, by our tests."], "caution": "Some of these results are doubtful; see the notes after them.", "structure": {"cell": {"a": 3.842, "c": 4.486}, "sites": [["Pb", "1a", 0, 0, 0], ["Ti", "1b", 0.5, 0.5, 0.4515], ["O", "1b", 0.5, 0.5, 0.8397], ["O", "2c", 0.5, 0, 0.3486]], "relaxed_in": "r²SCAN", "starting_structure": "a measured one from the Crystallography Open Database"}, "values": {"host_band_gap_eV": 3.12, "stable_charges": [1, -1], "transition_levels": [{"charges": "+1/-1", "above_valence_band_eV": 0.73, "below_conduction_band_eV": 2.39}]}, "ground_state": {"method": "r²SCAN", "program": "our DFT code", "energy_above_hull_meV_per_atom": 0, "magnetic_order": "none"}, "notes_on_the_results": {"notes": ["VASP then relaxed the perfect cell and four of the defect's structures in HSE06, on the same lattice. The perfect cell's atoms moved by up to 0.03 Å, which gained 0.11 eV, and the defect's structures were given the same moves beforehand. The valence-band top is the perfect cell's highest level, moved by r²SCAN's step from its k-point to the true top. The gap of 3.12 eV is HSE06's by our DFT code on r²SCAN's structure, plus the 0.06 eV by which relaxing widened it at the cell's k-point. These values leave out spin–orbit coupling, which narrows the ground state's gap by 0.02 eV.", "With r²SCAN, VASP also relaxed the states that are stable or nearly so in a larger supercell, of 125 atoms whose images lie 12.4 Å apart, and corrected them likewise. That changed their energies by −0.07 eV at +1, 0.00 eV at 0 and −0.01 eV at −1. HSE06 wasn't run in that cell, and its energies at those charges are given the same changes.", "As the Fermi level rises through the gap, the defect's charge goes from +1 to −1. (+1/−1) lies 0.73 eV above the valence-band top and 2.39 eV below the conduction-band bottom. It takes more than one electron at once (negative U), and there the charge 0 lies 0.25 eV higher.", "Counting from the valence-band top, the study from r²SCAN's energies, in HSE06's gap of 3.06 eV on r²SCAN's structure, has (+1/−1) at 0.67 eV.", "At a charge of −1, it has 12 O at 2.73 to 3.30 Å, where Pb had 8 O at 2.46 to 2.82 Å, and lies 0.3 Å off the site. At a charge of +1, it has 8 O at 2.35 to 2.52 Å, where Pb had 8 O at 2.46 to 2.82 Å.", "The defect's own relaxation in HSE06 gained 0.02 eV at +1, 0.01 eV at 0 and 0.00 eV at −1.", "The following capture's numbers are only for information, and aren't settled, since one of its two states isn't counted as stable. At a charge of 0 the defect can capture an electron from the conduction-band bottom, which frees 2.64 eV. The atoms then move, by 4.8 amu^½ Å in mass-weighted distance, and give 1.05 eV to phonons, so the emission peaks at 1.59 eV. Of that relaxation, 0.30 eV is the correction for the cell's size, mostly for the ions' polarisation beyond it. The motion and its forces are only those within the cell. By the forces that set off that motion, the phonons' mean energy is 45 meV, and so the Huang–Rhys factor is 23. That makes the band 0.51 eV wide at half its height in the cold, and 0.61 eV at 300 K. The two states' parabolas cross 0.60 eV up, which is the classical barrier to capture without light. Any error in HSE06's gap passes into these energies. This capture is at the level (0/−1), 0.48 eV above the valence-band top and 2.64 eV below the conduction-band bottom. That isn't among the levels above, since the state at a charge of 0 misses being stable by 0.25 eV where it comes nearest. In that state, with one unpaired electron and 49% of the atoms' spin on one Tl, it has 8 O at 2.45 to 2.78 Å, where Pb had 8 O at 2.46 to 2.82 Å.", "The remaining notes are on the crystal's structure and ground state.", "Its cell's c ends 8% longer than in the measured structure from which it began, which is beyond the usual error."]}, "run_times": {"this_property": ["Our DFT code, r²SCAN single point, 2 runs (5 atoms): 3 s (150 k-points) and 5 s (588 k-points) on 4 vCPUs (AMD EPYC).", "Our DFT code, HSE06 single point with band energies (5 atoms, 180 k-points, bands at 2 k-points): 19 s on 16 vCPUs (AMD EPYC).", "Our DFT code, r²SCAN single point with band energies (5 atoms, 256 k-points, bands at 4 k-points): 7 s on 4 vCPUs (Intel Xeon).", "Our DFT code, r²SCAN DFPT Γ-point phonons, permittivity and Born charges with their ground state (5 atoms, 150 k-points, further k-points of its own for the field's response): 19 s on 4 vCPUs (Intel Xeon 6975P-C).", "pydefect, finite-size charge corrections, 20 runs: 2 to 3 s each on 4 vCPUs, summing to 41 s.", "Its runs, timed or not, include those on the perfect crystal, and the semilocal search for the defect's structures."]}}